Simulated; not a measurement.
{"formula": "Y2ScN3", "space_group": "Immm", "property": "effective masses", "method": {"name": "r²SCAN without spin–orbit coupling or phonons, as the bare bands' conductivity masses, averaged over each edge's carriers at 300 K", "program": "The DFT code and BoltzTraP2 26.3.1"}, "notes": ["A carrier's mass is the harmonic mean over directions.", "The distance to the next band is the least at one k-point, among the states within 0.1 eV of the edge.", "Coordinates of k are in the reciprocal axes of the conventional cell."], "caution": "Some of these results are doubtful; see the notes after them.", "structure": {"cell": {"a": 3.366, "b": 4.789, "c": 10.121}, "sites": [["Y", "4i", 0, 0, 0.3346], ["Sc", "2a", 0, 0, 0], ["N", "2d", 0.5, 0, 0.5], ["N", "4j", 0.5, 0, 0.1577]], "relaxed_in": "r²SCAN", "starting_structure": "a calculated one from the Alexandria database"}, "values": {"electron_mass_mₑ": 0.24, "electron_masses_by_direction_mₑ": {"along b": 0.23, "along a": 0.24, "along c": 0.25}, "electron_density_of_states_mass_mₑ": 0.65, "effective_density_of_conduction_states_at_300_K_per_cm3": 1.3e+19, "conduction_bottom_at": "zone-boundary point k = (0.5, 0, 0.5)", "distance_to_the_next_conduction_band_eV": 1.91, "hole_mass_mₑ": 0.51, "hole_masses_by_direction_mₑ": {"along b": 0.43, "along a": 0.55, "along c": 0.58}, "hole_density_of_states_mass_mₑ": 0.96, "effective_density_of_valence_states_at_300_K_per_cm3": 2.4e+19, "valence_top_at": "Γ", "distance_to_the_next_valence_band_eV": 0.0}, "ground_state": {"method": "r²SCAN", "program": "dft", "energy_above_hull_meV_per_atom": 59, "magnetic_order": "none"}, "notes_on_the_results": {"notes": ["The gap of these bands, 0.50 eV, is well under HSE06's with spin–orbit coupling, 1.01, so a light band's mass is probably too light.", "The remaining notes are on the crystal's structure and ground state.", "In r²SCAN, a gap as narrow as this crystal's is often half the real one, or less."], "on_the_method": {"known_error": "These bands' gap is far from HSE06's, which our tests don't cover, and a light band's mass can then be off by a factor of two or more."}}, "run_times": {"this_property": ["r²SCAN single point with band energies, 5 runs (6 atoms, 243 k-points): from 7 s (bands at 110 k-points) to 9 s (bands at 250 k-points) on 4 vCPUs (AMD EPYC), summing to 39 s.", "BoltzTraP2, band interpolation and Boltzmann transport (6 atoms, 4 bands, 588 irreducible k-points): 6 s on 4 vCPUs (Intel Xeon).", "Together these used 3.0 vCPU-minutes."]}}